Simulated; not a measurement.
{"series": "Capture at the levels of Ga_Zr in monoclinic ZrO₂", "what_changes": "the charge", "about": "These values are gathered from the members' own records, and the series may have further members that aren't given here. A pair of members is compared in the methods that have both. The methods disagree on it if two put it in opposite orders, each by more than any stated margin, and it's otherwise too close to tell if one is within that margin. Signs are counted likewise. A percentage is null where the mean size is within the margin. Agreement between methods doesn't show that they're right.", "quantities": [{"quantity": "the level above the valence band, in eV", "methods_and_checks": ["DFT, in supercells of 120 to 224 sites, with the screened hybrid HSE06, r²SCAN with 1/ε∞ of exact exchange (DD-r²SCAN), the middle-range hybrid HISS and plain r²SCAN. Each has its own band edges and its own curves, along the line between the two charges' minima. A small v is a vacancy. HSE06's levels passed their lab check, missing 55 measured ones, mostly in Si, Ge and GaN, by 0.13 eV on average (10% of the gap), while HISS's and r²SCAN's failed it. HSE06's differences within a host missed by 0.14 eV, nearly their own mean size, its only three in oxides were about 0.4 eV too shallow, and no gate oxide or silicon nitride was checked."], "members": [{"member": "(+2/+1)", "note": "Its own record has further notes. It's outside the gap in r²SCAN. The search for starts, in HSE06 or r²SCAN, met a state well under its own lowest Ga_Zr(+2), at this charge or another, in which the host had rearranged further or another defect had formed. That state wasn't taken as a start. The search for starts, in HSE06 or r²SCAN, met a state well under its own lowest Ga_Zr(+1), at this charge or another, in which the host had rearranged further or another defect had formed. That state wasn't taken as a start.", "HSE06": 0.3, "DD-r²SCAN": 0.7, "HISS": 0.77, "r²SCAN": -0.28}, {"member": "(0/-1)", "note": "Its own record has further notes. The search for starts, in HSE06 or r²SCAN, met a state well under its own lowest Ga_Zr(0), at this charge or another, in which the host had rearranged further or another defect had formed. That state wasn't taken as a start.", "HSE06": 0.82, "DD-r²SCAN": 1.27, "HISS": 1.41}]}, {"quantity": "the mean of the two charges' relaxation energies, in eV", "methods_and_checks": ["DFT, in supercells of 120 to 224 sites, with the screened hybrid HSE06, r²SCAN with 1/ε∞ of exact exchange (DD-r²SCAN), the middle-range hybrid HISS and plain r²SCAN. Each has its own band edges and its own curves, along the line between the two charges' minima. A small v is a vacancy. These missed their lab check: 20 in HSE06, mostly in GaN, were too large by 0.17 eV on average (53% of their mean), as an offset and not a factor, though changes within a host were good to 28%."], "members": [{"member": "(+2/+1)", "note": "Its own record has further notes. HSE06's, DD-r²SCAN's and r²SCAN's rest on an extended curve.", "HSE06": 1.07, "DD-r²SCAN": 1.2, "HISS": 1.34, "r²SCAN": 0.61}, {"member": "(0/-1)", "note": "Its own record has further notes. HSE06's, DD-r²SCAN's and r²SCAN's rest on an extended curve.", "HSE06": 1.26, "DD-r²SCAN": 1.39, "HISS": 1.56}]}, {"quantity": "the classical barrier to capturing a hole, in eV, where the level is in the gap and the curves give one under 2.5", "methods_and_checks": ["DFT, in supercells of 120 to 224 sites, with the screened hybrid HSE06, r²SCAN with 1/ε∞ of exact exchange (DD-r²SCAN), the middle-range hybrid HISS and plain r²SCAN. Each has its own band edges and its own curves, along the line between the two charges' minima. A small v is a vacancy. These missed their lab check: half of 16 in HSE06 were 0.12 to 2.3 eV where the measured activation energy is under 0.09, so a high one doesn't show that the real capture is slow."], "members": [{"member": "(+2/+1)", "note": "Its own record has further notes. DD-r²SCAN's rests on an extended curve.", "DD-r²SCAN": 0.05, "HISS": 0.06}, {"member": "(0/-1)", "note": "Its own record has further notes. HSE06's, DD-r²SCAN's, HISS's and r²SCAN's rest on an extended curve.", "HSE06": 0.03, "DD-r²SCAN": 0.0, "HISS": 0.01}]}]}